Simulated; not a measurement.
{"subject": "Diffusion of one Sn adatom at an A step (with a square microfacet) of Au(111)", "series": ["Adatoms at an A step (with a square microfacet) of Au(111), in which the adatom changes", "Sn adatoms at an A step (with a square microfacet) of metals' close-packed faces, in which the substrate's metal changes"], "substrate": "The cell has Au₈₀ and one adatom, in 11.60 × 11.96 Å at 90°, and is 24.9 Å high. It was cut from the fcc crystal (a = 4.101 Å in r²SCAN+rVV10), with close-packed rows along x, and its lowest 40 atoms are held. The slab is the vicinal (3 2 2) face, whose straight steps have no kinks and lie only four or five rows apart. The clean slab was relaxed in each semilocal method, also from one random shake, which found nothing lower by over 0.02 eV. No other reconstruction was tried, whatever the real face does.", "method": {"r²SCAN+rVV10": "Plane-wave PAW in the DFT code, with a cutoff of 450 eV (the middle of a smooth one), 3 × 3 k-points centred on Γ, Gaussian smearing of 0.15 eV extrapolated to zero, and a dipole correction. Sites and saddles were run without spin, unless a test of each found a lower magnetic state. Each site and saddle is converged to 0.03 eV/Å on DFT's own forces, and each saddle's DFT curvature along its path is negative or nearly zero, unless a doubt says otherwise. Forces had an SCF tolerance of 1e-6 eV an atom, which is looser than the default. Each energy had the default, and the program's search for lower electronic states.", "PBEsol": "Converged in the same way at its own lattice constant (-0.4%), with a cutoff of 420 eV. Its points began at r²SCAN+rVV10's, and it had no search of its own for other sites or paths.", "RPBE": "Converged in the same way at its own lattice constant (+2.4%), with a cutoff of 420 eV. r²SCAN+rVV10's points didn't give its barriers, so it had a search of its own, from those paths.", "search": "The learned potential PET-MAD-S v1.6.0, corrected to this case's 36 r²SCAN+rVV10 points, proposed the structures. From 18 unlike places it found 6 sites and traced 6 paths between sites, and 3 exchanges with one surface atom, of which DFT followed the lowest if it came within about 0.6 eV of the hops. Every energy here is DFT's, but which sites a saddle joins, and the stability of each point in other directions, rest on that corrected potential.", "left_out": "The energies have no zero-point or thermal part, and no spin–orbit coupling. The cell is neutral, and the surface has no defects but those named."}, "known_errors": ["Against 5 measured barriers along steps, r²SCAN+rVV10's median error is 35% (0.27 eV), and against 10 measured Ehrlich–Schwoebel barriers it is 0.15 eV (120% of their mean size), with 0.68 eV the worst. PBEsol's are 39% and 136%, and RPBE's 30% and 98%. Always guessing the median measured value would err by 18% and 0.05 eV (44%), so both miss our marks. It was noticed afterwards that one measured descent probably counts from a trap at the step's brink. Counted so, r²SCAN+rVV10's median error falls to 0.10 eV (85%), which still misses. Real steps have kinks, at which descent can be easier. On flat faces, mostly of metals, r²SCAN+rVV10's barriers have a median error of 26% against 87 measurements, which misses our mark of 20%.", "Against 26 measured adsorption energies of metal atoms, nearly all on metals, r²SCAN+rVV10's median error is 26% (0.53 eV; always guessing the measured median gives 15%), and it binds too strongly in 21. That misses our mark of 10%.", "A harder search from other starts, begun on another potential, was made for 7 random cases of this sort (1 slower one had not ended, and may do worse). It changed none of 27 barriers by over 0.03 eV, and 1 more had a value in only one of the searches. Rearranged structures are only met by chance, and it met one over 0.1 eV below the usual search's lowest in none of those cases.", "In 4 random cases at steps, one more layer with a finer k-mesh and more vacuum changed barriers by a mean of 0.02 eV (4% of their mean size) and at most 0.05 eV, and adsorption energies by a mean of 0.01 eV (1% or less of their mean size) and at most 0.01 eV. It changed one case's Ehrlich–Schwoebel barriers by more, from +0.09 to -0.06 eV by a hop, and from -0.07 to -0.16 by exchange. Wider terraces weren't tried. "], "meanings": "An adsorption energy is from the clean slab and the free atom, and is negative where the atom binds. The terrace's hop runs along the step, between the first and second rows behind the edge's own, though here its highest saddle lies between the second and the third in RPBE. A barrier for descending counts from the lowest site at the brink, or from the terrace's if the brink has none. An Ehrlich–Schwoebel barrier is the descent's saddle less that of the terrace's hop. In an exchange the adatom takes the place of an atom of the edge, and pushes it out to the step's foot. Exchange on the terrace and along the foot isn't covered, though on some (100) faces it is the terrace's easier move.", "energies_eV": {"barrier for hopping on the terrace": {"r²SCAN+rVV10": 0.115, "PBEsol": 0.115, "RPBE": 0.08}, "barrier for hopping along the step's foot": {"r²SCAN+rVV10": 0.423, "PBEsol": 0.454, "RPBE": 0.377}, "barrier for descending by a hop": {"r²SCAN+rVV10": 0.308, "PBEsol": 0.325, "RPBE": 0.275}, "Ehrlich–Schwoebel barrier, by a hop": {"r²SCAN+rVV10": 0.087, "PBEsol": 0.106, "RPBE": 0.085}, "barrier for descending by exchange": {"r²SCAN+rVV10": 0.013, "PBEsol": 0.042}, "Ehrlich–Schwoebel barrier, by exchange": {"r²SCAN+rVV10": -0.209, "PBEsol": -0.176, "RPBE": -0.193}, "energy at the step's foot, from the terrace": {"r²SCAN+rVV10": -0.806, "PBEsol": -0.816, "RPBE": -0.607}, "adsorption energy at the step's foot": {"r²SCAN+rVV10": -4.495, "PBEsol": -4.654, "RPBE": -3.558}}, "not_found": ["RPBE has no barrier for descending by exchange, as it puts the saddle's structure 0.002 eV below the site's."], "agreement_between_methods": ["The barrier for hopping along the step's foot spans 0.077 eV among these 3 methods, or 18% of their mean size.", "The adsorption energy at the step's foot spans 1.096 eV among these 3 methods, or 26% of their mean size.", "Of descent by a hop and descent by exchange, descent by exchange is lower in r²SCAN+rVV10 and PBEsol.", "They agree on the sign of each energy that more than one of them gives."], "rates_per_second": {"about": "At 25, 100, 250 and 400 °C, for crossing one copy of that saddle from the site that its barrier counts from, by transition-state theory with no tunnelling or recrossing. Every method takes r²SCAN+rVV10's prefactors, which treat the adatom alone, on a held slab, as a quantum harmonic oscillator. The prefactors haven't been checked against measurements, and an error of 0.1 eV in a barrier changes a rate 49-fold at 25 °C and 5.6-fold at 400 °C.", "hopping on the terrace": {"prefactor": "1.6e12, 1.6e12, 1.6e12, 1.6e12 (from vibrations of 1.8, 2.4 and 4.4 THz at the site, and 2.8 and 4.3 THz across the saddle)", "note": "The barrier is under 3 kT from 100 °C in RPBE, and from 250 °C in r²SCAN+rVV10 and PBEsol. The motion is then no longer by separate hops, and the rate is only a scale.", "r²SCAN+rVV10": "1.8e10, 4.5e10, 1.2e11, 2.2e11", "PBEsol": "1.8e10, 4.5e10, 1.2e11, 2.2e11", "RPBE": "7.1e10, 1.3e11, 2.7e11, 4.0e11", "fastest_over_slowest": "3.9, 3, 2.2, 1.8"}, "hopping along the step's foot": {"prefactor": "2.5e12, 2.5e12, 2.5e12, 2.5e12 (from vibrations of 2.4, 2.7 and 3.4 THz at the site, and 2.2 and 4.0 THz across the saddle)", "r²SCAN+rVV10": "1.8e5, 4.9e6, 2.1e8, 1.7e9", "PBEsol": "5.4e4, 1.9e6, 1.1e8, 1.0e9", "RPBE": "1.1e6, 2.0e7, 5.9e8, 3.8e9", "fastest_over_slowest": "20, 11, 5.5, 3.8"}, "descending by a hop": {"prefactor": "1.5e12, 1.5e12, 1.5e12, 1.5e12 (from vibrations of 2.0, 2.7 and 4.2 THz at the site, and 3.4 and 4.4 THz across the saddle)", "r²SCAN+rVV10": "9.4e6, 1.0e8, 1.6e9, 7.5e9", "PBEsol": "4.9e6, 6.2e7, 1.1e9, 5.6e9", "RPBE": "3.4e7, 2.9e8, 3.4e9, 1.3e10", "fastest_over_slowest": "7, 4.7, 3, 2.4"}, "descending by exchange": {"prefactor": "1.6e12, 1.6e12, 1.6e12, 1.6e12 (assumed to be that for hopping on the terrace, so these rates may be tenfold off or more)", "note": "The barrier is under 3 kT from 25 °C in r²SCAN+rVV10 and PBEsol. The motion is then no longer by separate hops, and the rate is only a scale.", "r²SCAN+rVV10": "9.6e11, 1.1e12, 1.2e12, 1.3e12", "PBEsol": "3.1e11, 4.3e11, 6.3e11, 7.7e11", "fastest_over_slowest": "3.1, 2.5, 1.9, 1.6"}}, "sites_and_saddles_in_r²SCAN+rVV10": {"terrace site": {"nearest_neighbours_A": "2 Au at 2.68, 1 Au at 2.74", "distance_beyond_the_edge's_row_A": -4.16, "height_over_the_edge's_row_A": 2.24, "most_displaced_atom_of_the_slab": "Au, by 0.14 Å", "adatom's_Bader_charge_e": 0.74, "adatom's_Hirshfeld_moment_muB": 0.0, "change_in_the_work_function_eV": -0.29, "atoms_around_the_adatom_A": "Sn 0.00 0.00 0.00; Au 1.57 0.20 -2.17; Au -1.57 0.20 -2.17; Au 0.00 -2.24 -1.58; Au 0.00 2.53 -2.54; Au -2.91 -2.20 -1.66; Au 2.92 -2.19 -1.65"}, "saddle on the terrace": {"energy_over_the_terrace_site_eV": 0.115, "nearest_neighbours_A": "1 Au at 2.65, 1 Au at 2.66, 1 Au at 2.89", "distance_beyond_the_edge's_row_A": -3.42, "height_over_the_edge's_row_A": 2.21, "most_displaced_atom_of_the_slab": "Au, by 0.31 Å", "adatom's_Bader_charge_e": 0.74, "adatom's_Hirshfeld_moment_muB": 0.0, "change_in_the_work_function_eV": -0.3, "adatom's_rough_share_of_the_motion_along_the_path": 0.77, "atoms_around_the_adatom_A": "Sn 0.00 0.00 0.00; Au 1.02 -1.67 -1.79; Au -0.66 1.03 -2.36; Au -1.97 -1.37 -1.61; Au 2.26 0.86 -2.17; Au -0.60 -3.89 -1.48"}, "site at the brink": {"energy_over_the_terrace_site_eV": -0.106, "nearest_neighbours_A": "1 Au at 2.64, 2 Au at 2.71", "distance_beyond_the_edge's_row_A": -1.13, "height_over_the_edge's_row_A": 2.07, "most_displaced_atom_of_the_slab": "Au, by 0.47 Å", "adatom's_Bader_charge_e": 0.71, "adatom's_Hirshfeld_moment_muB": 0.0, "change_in_the_work_function_eV": -0.26, "atoms_around_the_adatom_A": "Sn 0.00 0.00 0.00; Au 0.00 -1.98 -1.75; Au 1.50 0.90 -2.07; Au -1.50 0.90 -2.07; Au 2.86 -1.54 -1.77; Au -2.86 -1.54 -1.77; Au 0.00 3.20 -2.60"}, "saddle of the descent by a hop": {"energy_over_the_terrace_site_eV": 0.203, "nearest_neighbours_A": "2 Au at 2.59", "distance_beyond_the_edge's_row_A": 0.98, "height_over_the_edge's_row_A": 1.83, "most_displaced_atom_of_the_slab": "Au, by 0.24 Å", "adatom's_Bader_charge_e": 0.72, "adatom's_Hirshfeld_moment_muB": 0.0, "change_in_the_work_function_eV": -0.36, "adatom's_rough_share_of_the_motion_along_the_path": 0.96, "atoms_around_the_adatom_A": "Sn 0.00 0.00 0.00; Au 1.65 0.48 -1.93; Au -1.65 0.48 -1.93; Au 0.00 2.86 -2.26; Au 0.00 0.54 -4.29; Au 1.45 -1.87 -3.62; Au -1.45 -1.88 -3.62"}, "saddle of the descent by exchange": {"energy_over_the_terrace_site_eV": -0.093, "nearest_neighbours_A": "1 Au at 2.61, 1 Au at 2.65, 2 Au at 2.91", "distance_beyond_the_edge's_row_A": -0.78, "height_over_the_edge's_row_A": 1.84, "most_displaced_atom_of_the_slab": "Au, by 0.85 Å", "adatom's_Bader_charge_e": 0.72, "adatom's_Hirshfeld_moment_muB": 0.0, "change_in_the_work_function_eV": -0.23, "adatom's_rough_share_of_the_motion_along_the_path": 0.29, "atoms_around_the_adatom_A": "Sn 0.00 0.00 0.00; Au 0.93 -1.88 -1.55; Au -1.00 1.43 -2.00; Au 1.92 1.16 -1.84; Au -2.22 -1.07 -1.55; Au 3.58 -1.15 -1.59"}, "site at the step's foot": {"energy_over_the_terrace_site_eV": -0.806, "nearest_neighbours_A": "2 Au at 2.79, 2 Au at 2.81, 1 Au at 2.94", "distance_beyond_the_edge's_row_A": 2.52, "height_over_the_edge's_row_A": 0.11, "most_displaced_atom_of_the_slab": "Au, by 0.16 Å", "adatom's_Bader_charge_e": 0.71, "adatom's_Hirshfeld_moment_muB": 0.0, "change_in_the_work_function_eV": -0.11, "atoms_around_the_adatom_A": "Sn 0.00 0.00 0.00; Au 1.54 -0.06 -2.33; Au -1.55 -0.06 -2.33; Au 1.48 2.33 -0.53; Au -1.48 2.33 -0.53; Au 0.00 -2.40 -1.69; Au 0.00 2.40 -2.97"}, "saddle along the step's foot": {"energy_over_the_terrace_site_eV": -0.383, "nearest_neighbours_A": "1 Au at 2.68, 1 Au at 2.84, 2 Au at 2.89", "distance_beyond_the_edge's_row_A": 3.13, "height_over_the_edge's_row_A": 0.06, "most_displaced_atom_of_the_slab": "Au, by 0.33 Å", "adatom's_Bader_charge_e": 0.73, "adatom's_Hirshfeld_moment_muB": 0.0, "change_in_the_work_function_eV": -0.15, "adatom's_rough_share_of_the_motion_along_the_path": 0.88, "atoms_around_the_adatom_A": "Sn 0.00 0.00 0.00; Au 0.00 0.57 -2.61; Au 0.00 2.78 -0.59; Au 1.46 -1.81 -1.73; Au -1.46 -1.81 -1.73; Au 2.93 0.55 -2.28; Au -2.93 0.55 -2.28; Au 2.89 2.92 -0.65; Au -2.90 2.92 -0.65"}}, "clean_surface": {"work_function_eV": {"r²SCAN+rVV10": 5.18, "PBEsol": 5.22, "RPBE": 4.96}}, "free_atom": {"moment_muB": {"r²SCAN+rVV10": 2.0, "PBEsol": 2.0, "RPBE": 2.0}, "has_fractional_occupations_in": ["PBEsol"]}, "run_times": ["r²SCAN+rVV10 relaxation of a bulk metal in the DFT code (1 atoms): 8 s on 8 vCPUs (AMD EPYC).", "r²SCAN+rVV10 relaxation of a clean slab (80 atoms): 955 s on 16 vCPUs (Intel Xeon).", "search for sites and paths on the learned potential PET-MAD-S v1.6.0 (81 atoms): 491 s on 8 vCPUs (AMD EPYC).", "r²SCAN+rVV10 single points that steer the search in the DFT code, 7 runs (81 atoms): 11 to 26 s each on one H100.", "search for sites and paths on the learned potential PET-MAD-S v1.6.0, corrected to the DFT points so far, 11 runs (81 atoms): 216 to 1,170 s each on 8 vCPUs (AMD EPYC, Intel Xeon).", "r²SCAN+rVV10 points that settle a minimum, and its search for lower states, in the DFT code, 3 runs (81 atoms): 42 to 53 s each on one H100.", "r²SCAN+rVV10 points that settle a saddle, and its search for lower states, in the DFT code, 5 runs (81 atoms): 45 to 61 s each on one H100.", "r²SCAN+rVV10 single point of a clean slab, with the search for lower states, in the DFT code (80 atoms): 1,278 s on 16 vCPUs (Intel Xeon).", "r²SCAN+rVV10 states of a free atom in the DFT code (1 atoms): 148 s on 8 vCPUs (AMD EPYC).", "r²SCAN+rVV10 single points for the adatom's vibrations in the DFT code, 6 runs (81 atoms): 25 to 32 s each on one H100.", "PBEsol relaxation of a bulk metal in the DFT code (1 atoms): 7 s on 8 vCPUs (AMD EPYC).", "PBEsol relaxation of a clean slab, 2 runs (80 atoms): 139 to 552 s each on 16 vCPUs (Intel Xeon).", "PBEsol single point of a clean slab, with the search for lower states, in the DFT code (80 atoms): 407 s on 16 vCPUs (AMD EPYC).", "PBEsol states of a free atom in the DFT code (1 atoms): 70 s on 8 vCPUs (AMD EPYC).", "PBEsol points that settle a minimum, and its search for lower states, in the DFT code, 3 runs (81 atoms): 32 to 37 s each on one H100.", "PBEsol points that settle a saddle, and its search for lower states, in the DFT code, 4 runs (81 atoms): 34 to 46 s each on one H100.", "RPBE relaxation of a bulk metal in the DFT code (1 atoms): 7 s on 8 vCPUs (AMD EPYC).", "RPBE relaxation of a clean slab, 2 runs (80 atoms): 68 to 495 s each on 16 vCPUs (AMD EPYC, Intel Xeon).", "RPBE single point of a clean slab, with the search for lower states, in the DFT code (80 atoms): 672 s on 16 vCPUs (Intel Xeon).", "RPBE states of a free atom in the DFT code (1 atoms): 39 s on 8 vCPUs (AMD EPYC).", "RPBE points that settle a minimum, and its search for lower states, in the DFT code, 5 runs (81 atoms): 34 to 50 s each on one H100.", "RPBE points that settle a saddle, and its search for lower states, in the DFT code, 6 runs (81 atoms): 39 to 61 s each on one H100.", "RPBE single points that steer the search in the DFT code, 4 runs (81 atoms): 14 to 23 s each on one H100."]}